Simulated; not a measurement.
{"formula": "Rb2PdSe16", "space_group": "P-4b2", "property": "relaxed structure and formation energy", "method": {"name": "r²SCAN+rVV10", "program": "dft"}, "notes": ["A learned potential took the relaxation's first steps, and DFT finished it. No distortion of lower symmetry was looked for, except any that an order of spins or orbitals brings, so the crystal may be unstable against one.", "The hull is built from a list of measured and predicted phases of these elements, in the same method. Most of those were relaxed by a learned potential and then loosely by DFT, which in a few left the potential's cell as it was.", "In our tests the cohesive energies of 22 transition metals missed by 0.4 eV per atom on average, and a compound carries its elements' errors in proportion.", "A label such as Rb1 counts that element's sites, in the structure's order.", "The formation energy is relative to bcc Rb, fcc Pd (ferromagnetic in r²SCAN+rVV10, unlike the real metal; the moments lower that metal by about 10 meV per Pd atom) and trigonal Se.", "Our list of phases has no other structure of this formula, so none was compared.", "The gap in r²SCAN+rVV10 is typically 20 to 30% too narrow, by our tests."], "structure": {"cell": {"a": 12.687, "c": 6.873}, "sites": [["Rb", "2a", 0, 0, 0], ["Rb", "2d", 0, 0.5, 0.5], ["Pd", "2b", 0, 0, 0.5], ["Se", "8i", 0.0346, 0.1886, 0.4667], ["Se", "8i", 0.0777, 0.6923, 0.09], ["Se", "8i", 0.0813, 0.3062, 0.9079], ["Se", "8i", 0.2016, 0.7875, 0.6316]], "relaxed_in": "r²SCAN+rVV10", "before_relaxation": {"source": "a calculated one from the Materials Project", "space_group": "P-4b2", "cell": {"a": 12.824, "c": 7.039}, "sites": [["Rb", "2a", 0, 0, 0], ["Rb", "2d", 0, 0.5, 0.5], ["Pd", "2b", 0, 0, 0.5], ["Se", "8i", 0.0345, 0.1874, 0.4667], ["Se", "8i", 0.0775, 0.6907, 0.0869], ["Se", "8i", 0.0799, 0.3088, 0.9108], ["Se", "8i", 0.2042, 0.7898, 0.628]]}}, "values": {"formation_energy_eV_per_atom": -0.313, "energy_above_hull_meV_per_atom": 0, "cohesive_energy_eV_per_atom": 2.91, "band_gap_eV": 1.1, "gap_is_direct": false, "least_direct_gap_eV": 1.24, "density_g_per_cm3": 4.63, "volume_Å3_per_atom": 29.11, "magnetic_order": "none", "dimensions_of_bonding": 3, "is_polar": false, "nearest_neighbours_Å": {"Se–Se": 2.36, "Pd–Se": 2.44, "Rb–Pd": 3.44, "Rb–Se": 3.86}, "neighbours": {"Rb1": "2 Pd at 3.44 Å (180° apart) and 12 Se (4 at 4.03 and 8 at 4.07 Å) [8 more Se at 4.40 to 4.50 Å]", "Rb2": "12 Se (4 at 3.86, 4 at 3.87 and 4 at 3.98 Å) [4 more Se at 4.55 Å]", "Pd": "4 Se at 2.44 Å and 2 Rb at 3.44 Å [PdSe₄ square]", "Se1": "1 Se at 2.36 Å, 1 Pd at 2.44 Å (Se–Se–Pd 106°) and 2 Rb at 3.98 and 4.03 Å", "Se2 and Se3": "2 Se at 2.37 to 2.40 Å (103 to 104° apart) and 2 Rb at 3.86 to 4.07 Å", "Se4": "2 Se at 2.36 and 2.38 Å (105° apart)"}, "lowest_mixture_of_other_formulas": [{"formula": "Rb2PdSe8", "space_group": "I4_1/acd", "share_of_atoms": 0.579, "formation_energy_eV_per_atom": -0.54, "structure_is_by_analogy": true}, {"formula": "Se", "share_of_atoms": 0.421}], "energy_above_that_mixture_meV_per_atom": 0}, "notes_on_the_results": {"notes": ["The relaxed crystal is itself among the listed phases, one from the Materials Project, and the Materials Project or the COD lists a sample in its space group.", "No moments survive from a start with parallel spins.", "The band gap is indirect, from a point near k = (0, 0, 0.09) to a point near k = (0.5, 0.5, 0.41). The least direct gap lies at Γ. Here k is in the reciprocal axes of the conventional cell."], "on_the_method": {"known_error": "On compounds with a large volume per atom in our tests, it missed measured formation enthalpies by 0.06 eV per atom and volumes by 1.7% on average. Its competing phases and elements may have used any of our builds. Put on one zero, their energies agreed within 0.13 meV per atom in nine of ten, but about one magnetic run in fifty ended in another state."}}, "run_times": {"relaxation_and_ground_state": ["The learned potential PET-MAD, first guess at the structure, which DFT may not use (38 atoms): 16 s on 4 vCPUs (AMD EPYC).", "r²SCAN+rVV10 single point (38 atoms, 8 k-points, spin-polarised): 32 s on 16 vCPUs (Intel Xeon).", "r²SCAN+rVV10 relaxation, 2 runs (38 atoms): 78 s (8 k-points, 8 steps) and 86 s (54 k-points, 2 steps) on 16 vCPUs (Intel Xeon).", "r²SCAN+rVV10 single point with band energies, 3 runs (38 atoms, 8 k-points): from 20 s (bands at 10 k-points) to 64 s (bands at 31 k-points) on 16 vCPUs, summing to 2.0 min.", "Together these used 86 vCPU-minutes."]}}